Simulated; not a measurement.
{"formula": "BaFeTeO6", "space_group": "P312", "property": "relaxed structure and formation energy", "method": {"name": "r²SCAN+U (U = 2.5 eV on Fe)", "program": "dft", "known_error": "On oxides and halides with a U in our tests, it missed measured formation enthalpies by 0.03 eV per atom and volumes by 1% on average. Its competing phases and elements may have used any of our builds. Put on one zero, their energies agreed within 0.13 meV per atom in nine of ten, but about one magnetic run in fifty ended in another state."}, "notes": ["A learned potential took the relaxation's first steps, and DFT finished it. No distortion of lower symmetry was looked for, except any that an order of spins or orbitals brings, so the crystal may be unstable against one.", "The values with spin–orbit coupling rest on a further run, with no atom moved and the spins started along c. All the others leave it out.", "The hull is built from a list of measured and predicted phases of these elements, in the same method. Most of those were relaxed by a learned potential and then loosely by DFT, which in a few left the potential's cell as it was.", "The energies of the metals with a U, and of O₂, F₂ and Cl₂, each have a shift that is fitted to measured formation enthalpies.", "The formation energy is relative to bcc Ba, Fe's fitted energy, trigonal Te and O₂'s fitted energy.", "Our list of phases has no other structure of this formula, so none was compared.", "In our tests on oxides, the gap in r²SCAN with a U missed measured ones by 0.5 eV on average, and was about as often too wide as too narrow.", "r²SCAN+U can choose the wrong magnetic order, or give one to a crystal that really has none."], "caution": "Some of these results are doubtful; see the notes after them.", "values": {"formation_energy_eV_per_atom": -1.824, "energy_above_hull_meV_per_atom": 13, "band_gap_eV": 0.41, "gap_is_direct": false, "least_direct_gap_eV": 0.5, "density_g_per_cm3": 5.14, "volume_Å3_per_atom": 14.95, "magnetic_order": "ferromagnetic", "kind_of_order_is_decided_in_this_method": false, "net_moment_μB_per_formula_unit": 4.0, "formation_energy_with_spin_orbit_eV_per_atom": -1.817, "band_gap_with_spin_orbit_eV": 0.41, "dimensions_of_bonding": 3, "is_polar": false, "nearest_neighbours_Å": {"Te–O": 1.93, "Fe–O": 1.96, "Ba–O": 2.7}, "neighbours": {"Ba": "6 O at 2.70 Å [BaO₆ octahedron, angles 80 to 100°]", "Fe": "6 O at 1.96 Å [FeO₆ octahedron, angles 79 to 100°]", "Te": "6 O at 1.93 Å [TeO₆ octahedron, angles 80 to 100°]", "O": "1 Te at 1.93 Å, 1 Fe at 1.96 Å (Te–O–Fe 101°) and 1 Ba at 2.70 Å"}, "lowest_mixture_of_other_formulas": [{"formula": "BaTeO4", "space_group": "Pbcn", "share_of_atoms": 0.667, "formation_energy_eV_per_atom": -2.047, "structure_is_from": "the Materials Project"}, {"formula": "Fe2O3", "space_group": "R-3c", "share_of_atoms": 0.278, "formation_energy_eV_per_atom": -1.703, "structure_is_from": "the Materials Project"}, {"formula": "O2", "share_of_atoms": 0.056}], "energy_above_that_mixture_meV_per_atom": 13}, "structure": {"cell": {"a": 5.182, "c": 5.787}, "sites": [["Ba", "1a", 0, 0, 0], ["Fe", "1d", "1/3", "2/3", 0.5], ["Te", "1f", "2/3", "1/3", 0.5], ["O", "6l", -0.0037, 0.3862, 0.6893]], "relaxed_in": "r²SCAN+U (U = 2.5 eV on Fe)", "before_relaxation": {"source": "a calculated one from the Alexandria database", "space_group": "P312", "cell": {"a": 5.19, "c": 5.847}, "sites": [["Ba", "1a", 0, 0, 0], ["Fe", "1d", "1/3", "2/3", 0.5], ["Te", "1f", "2/3", "1/3", 0.5], ["O", "6l", 0.0033, 0.3924, 0.689]]}}, "notes_on_the_results": {"notes": ["Through its 6 O, Ba shares corners with 6 Fe and 6 Te. Through its 6 O, Fe shares edges with 3 Te, and corners with 6 Ba. Through its 6 O, Te shares edges with 3 Fe, and corners with 6 Ba.", "The relaxed crystal is itself among the listed phases, one from Alexandria.", "The magnetic order is undecided, since the lowest states are too close to rank with confidence.", "A distortion to a lower symmetry strains the crystal by up to 2.6% and shifts atoms by up to 0.08 Å, which is averaged out in the structure that is given. Before that averaging, Fe has 6 O (2 at 1.88, 2 at 1.91 and 2 at 2.08 Å).", "Occupations of the d shells' natural orbitals, out of 1 for each spin, with U = 2.5 eV on Fe: Fe, majority 1.00 × 2, 0.99 × 2, 0.74 and minority 0.36, 0.31, 0.16, 0.14, 0.10.", "The electrons with a U may settle in several states, and this is the lowest that a search found in this cell.", "The band gap is indirect, from Γ to L. Both edges of the gap belong to the majority spin. The least direct gap within one spin lies at L."]}, "run_times": {"relaxation_and_ground_state": ["The learned potential PET-OMat, first guess at the structure, which DFT may not use (9 atoms): 13 s on 4 vCPUs (AMD EPYC).", "r²SCAN+U single point, 29 runs: from 9 s (9 atoms, 81 k-points, spin-polarised) to 26 s (18 atoms, 54 k-points, spin-polarised, light settings) on 4 vCPUs (AMD EPYC), summing to 8.6 min.", "r²SCAN+U single point, 17 runs (spin-polarised): from 11 s (18 atoms, 48 k-points, light settings) to 6.2 min (36 atoms, 360 k-points) on 16 vCPUs (AMD EPYC), summing to 14 min.", "r²SCAN+U search for the lowest filling of the orbitals, 4 runs (9 atoms, 3×3×3 k-mesh, spin-polarised, light settings): 7 to 42 s each on 4 vCPUs (AMD EPYC), summing to 70 s.", "r²SCAN+U relaxation, 11 runs: from 15 s (9 atoms, 300 k-points, 2 steps) to 4.5 min (36 atoms, 100 k-points, spin-polarised, 13 steps) on 16 vCPUs (AMD EPYC), summing to 14 min.", "r²SCAN+U relaxation (9 atoms, 81 k-points, spin-polarised, 7 steps): 29 s on 4 vCPUs (AMD EPYC).", "r²SCAN+U single point (9 atoms, 150 k-points, light settings): 13 s on 4 vCPUs (AMD EPYC).", "r²SCAN+U single point with band energies, 3 runs (9 atoms, 300 k-points, spin-polarised): from 14 s (bands at 15 k-points) to 52 s (bands at 277 k-points) on 16 vCPUs (AMD EPYC), summing to 82 s.", "r²SCAN+U single point with band energies (9 atoms, 96 k-points, bands at 15 k-points, spin-polarised): 26 s on 4 vCPUs (AMD EPYC).", "r²SCAN+U+SOC single point with band energies (9 atoms, 96 k-points, bands at 15 k-points): 59 s on 16 vCPUs (AMD EPYC).", "Together these used 8.9 vCPU-hours."]}}